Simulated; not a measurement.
{"formula": "Ca3SbN", "space_group": "P6_3/mmc", "property": "refractive index and optical absorption", "method": {"name": "r²SCAN by independent particles, moved to HSE06's gap, without excitons, local fields, phonons or spin–orbit coupling", "program": "dft", "known_error": "In our tests on 54 crystals with direct gaps over 1.2 eV, it missed the refractive index measured below the gap by 3% on average, while Abbe numbers were about a quarter too high, and absorption near the edge was often only half the measured."}, "notes": ["If p, d or f levels of Sb form a band edge, spin–orbit coupling mixes them, which can shrink the spread between polarisations.", "The onsets share the error of HSE06's gap. In our tests on 150 semiconductors to which it gave 1 to 4 eV, HSE06 missed the measured gap by 0.3 eV on average, and was up to about 1 eV too narrow in ionic ones."], "caution": "Some of these results are doubtful; see the notes after them.", "values": {"refractive_index_at_long_wavelengths": 2.87, "electronic_permittivity": 8.22, "refractive_index_at_589_nm": 3.31, "refractive_index_at_589_nm_by_polarisation": {"across c": 3.36, "along c": 3.26}, "birefringence_at_long_wavelengths": 0.22, "birefringence_at_589_nm": 0.104, "abbe_number": null, "onset_of_direct_absorption_at_1_per_μm_eV": 1.56, "onset_above_band_gap_eV": 0.3, "onset_of_direct_absorption_at_10_per_μm_eV": 2.4, "direct_absorption_at_589_nm_per_μm": 8.8, "efficiency_of_an_ideal_solar_cell_0.5_μm_thick_by_direct_absorption_percent": 23.5}, "structure": {"cell": {"a": 6.84, "c": 5.949}, "sites": [["Ca", "6h", 0.8477, 0.6954, 0.25], ["Sb", "2c", "1/3", "2/3", 0.25], ["N", "2a", 0, 0, 0]], "relaxed_in": "r²SCAN", "starting_structure": "a calculated one from the Alexandria database"}, "ground_state": {"method": "r²SCAN", "program": "dft", "energy_above_hull_meV_per_atom": 70, "magnetic_order": "none"}, "notes_on_the_results": {"notes": ["Every transition is moved up by 0.21 eV, which makes the least direct gap 1.51 eV, as in HSE06. The band gap in HSE06 is 1.25 eV, and without phonons nothing is absorbed between the two.", "The transition across r²SCAN's least direct gap, at Γ, is allowed: its Kane energy 2|p|²/m is 3.75 eV, as a mean over polarisations (0.00 across c and 11 along c). That is summed over the 2 transitions within about 0.03 eV of the lowest.", "Some polarisation reaches 1 per μm at 1.52 eV, and at 1.91 eV all of them do, a spread of 0.39 eV. By axis, it is first reached at 1.91 eV across c and 1.52 eV along c.", "Up to 9 eV, the mean ε₂, smoothed by 0.1 eV, has peaks of 17 at 3.7 eV and 3.0 at 8.6 eV.", "Light of 589 nm lies above the direct gap, so the index there is the real part of a complex one, which we haven't tested and which can change fast with the wavelength. The mean index rises by 0.1984 from 656 to 486 nm, for an Abbe number of 11.6, which doesn't count, since the crystal absorbs at or near those wavelengths.", "Sunlight (AM1.5G) offers 37.4 mA/cm² above the band gap of 1.25 eV, of which a film 500 nm thick on a mirror, with no reflection at its front, absorbs 26.9 by direct transitions. With only the radiative loss of a perfect absorber with that gap, a film's efficiency would be 23.5%.", "Spin–orbit coupling, which is left out, narrows the least direct gap by 0.06 eV, and may move the onsets by as much.", "The remaining notes are on the crystal's structure and ground state.", "The crystal lies 70 meV per atom above another structure of this formula, one from the Materials Project in space group Pm-3m.", "Without spin–orbit coupling, a narrow gap in r²SCAN of a compound of Sb, Te, Hg or Tl can be too wide as well as too narrow."]}, "run_times": {"this_property": ["HSE06 single point with band energies (10 atoms, 80 k-points, bands at 1 k-point): 15 s on 16 vCPUs (AMD EPYC).", "r²SCAN single point with independent-particle optics (10 atoms, 150 k-points, 125 bands, k·p interpolation between the k-points): 58 s on 4 vCPUs (AMD EPYC).", "r²SCAN single point with independent-particle optics (10 atoms, 150 k-points, 1 k-point for the optics, 46 empty bands): 14 s on 4 vCPUs (AMD EPYC).", "Together these used 8.8 vCPU-minutes."]}}